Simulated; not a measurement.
{"formula": "Ti5Mn", "space_group": "P4/mmm", "property": "a calculation that gave no result", "of": {"calculation": "the spins' linear response", "settings": {"transition": "Néel", "functional": "r2SCAN"}}, "method": {"name": "the spins' linear response, for the crystal as relaxed in r²SCAN", "program": "dft"}, "notes": ["The remaining notes are on the crystal's structure and ground state.", "r²SCAN can give a metal moments that are too large, or that the real one lacks, and can choose the wrong order."], "structure": {"cell": {"a": 3.001, "c": 10.712}, "sites": [["Ti", "1a", 0, 0, 0], ["Ti", "2g", 0, 0, 0.3678], ["Ti", "2h", 0.5, 0.5, 0.1805], ["Mn", "1d", 0.5, 0.5, 0.5]], "relaxed_in": "r²SCAN", "starting_structure": "a calculated one from the Alexandria database"}, "ground_state": {"method": "r²SCAN", "program": "dft", "energy_above_hull_meV_per_atom": 62, "magnetic_order": "antiferromagnetic"}, "notes_on_the_results": {"notes": ["The calculation in r²SCAN gave no ordering temperature. The response couldn't be completed, as happens where a moment dies on the finer mesh or the state is unstable, so there are no values."]}, "run_times": {"this_calculation": ["r²SCAN single point (12 atoms, 100 k-points, spin-polarised, light settings): 14 s on 4 vCPUs (AMD EPYC).", "r²SCAN single point with exchange couplings, stopped by an error (12 atoms, 512 k-points, spin-polarised): 69 s on 16 vCPUs (Intel Xeon).", "Together these used 19 vCPU-minutes."]}}